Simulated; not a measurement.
{"formula": "WRhPt4", "space_group": "Pmmm", "property": "plasma frequency and Fermi velocity", "method": {"name": "r²SCAN", "program": "The DFT code and BoltzTraP2 26.3.1", "known_error": "In our tests on 28 metals, its plasma frequencies missed the measured ones by 13% in the median and were mostly too high, most of all in the magnets Fe and FeSn, at 1.7 and 2.6 times the measured."}, "notes": ["BoltzTraP2 interpolated the bands from 378 irreducible k-points. The sums over the Fermi surface are at 300 K, without spin–orbit coupling. The plasma frequency is Drude's, unscreened. All electrons are taken to have one mean free path λ, which isn't calculated. Correlations that make electrons heavier are left out.", "These are the figures of the magnetic order that is given, and can change much with that order.", "The remaining notes are on the crystal's structure and ground state.", "A non-collinear magnetic order, of which none was calculated, may be lower.", "The magnetic orders were compared without spin–orbit coupling, which is strong on Rh, and can change which is lowest.", "r²SCAN can give a metal moments that are too large, or that the real one lacks, and can choose the wrong order."], "caution": "The crystal's structure or ground state is in some doubt; see the notes after the results.", "structure": {"cell": {"a": 2.765, "b": 3.952, "c": 8.256}, "sites": [["W", "1a", 0, 0, 0], ["Rh", "1h", 0.5, 0.5, 0.5], ["Pt", "2q", 0, 0, 0.3323], ["Pt", "2t", 0.5, 0.5, 0.1624]], "relaxed_in": "r²SCAN", "starting_structure": "a calculated one from the Alexandria database"}, "values": {"plasma_frequency_eV": 5.14, "rms_fermi_velocity_1e5_m_per_s": 4.77, "resistivity_times_mean_free_path_1e-16_ohm_m2": 9.63, "lowest_plasma_frequency_eV": 3.13, "highest_plasma_frequency_eV": 7.15, "resistivity_times_mean_free_path_along_best_axis_1e-16_ohm_m2": 5.17, "resistivity_times_mean_free_path_along_worst_axis_1e-16_ohm_m2": 25.1, "spin_polarisation_of_current_percent": 8}, "ground_state": {"method": "r²SCAN", "program": "dft", "energy_above_hull_meV_per_atom": 63, "magnetic_order": "ferromagnetic", "kind_of_order_is_decided_in_this_method": false}, "notes_on_the_results": {"notes": ["The plasma frequency is 7.15 eV along a, 4.27 along b and 3.13 along c, with a root mean square of 5.14.", "The resistivity times λ is 5.17 × 10⁻¹⁶ Ω m² along a, 12.8 along b and 25.1 along c, with a harmonic mean of 9.63.", "The mean plasma frequency is 3.78 eV for the majority spin and 3.48 eV for the minority spin, which add in squares. In these sums the two spins have 0.33 and 0.34 states per eV and atom, with root-mean-square velocities of 5.00 and 4.52 × 10⁵ m/s. With one relaxation time, the current's spin polarisation is 8%, in favour of the majority spin.", "The remaining notes are on the crystal's structure and ground state.", "The magnetic order is undecided, since the lowest states are too close to rank with confidence."]}, "run_times": {"this_property": ["r²SCAN single point with band energies, 3 runs (6 atoms, 936 k-points, spin-polarised): from 16 s (bands at 153 k-points) to 26 s (bands at 320 k-points) on 16 vCPUs (AMD EPYC), summing to 58 s.", "BoltzTraP2, band interpolation and Boltzmann transport, 2 runs (6 atoms, 21 bands): 11 s (153 irreducible k-points) and 15 s (378 irreducible k-points) on 4 vCPUs (AMD EPYC).", "Together these used 17 vCPU-minutes."]}}